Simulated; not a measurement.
{"subject": "A step of wet etching: the Al–P bond of Al(OH)₂(H₂O)–PH₂, attacked in water by OH⁻, with 3 further water molecules", "context": "The cluster is a free molecule that stands for one site of AlP, with no lattice to hold it. A metal starts with at most four neighbours here, fewer than it has in many solids, and so may react far more easily than its film. Its levels include its uptake of water, which is taken to be fast, so they aren't like for like with a nonmetal's. It can take up only the case's own few waters, which it shares with any second metal, so it may still have too few. The etchant is met in TMAH, KOH and ammonia baths. Clusters and etchants are crossed systematically, so this needn't be a workable etch, and one step's rate isn't a film's etch rate.", "cluster_smiles": "[OH][Al:1]([OH])(<-[OH2])[PH2:2]", "etchant_smiles": "[OH-:3]", "numbered_atoms": "1 is the centre, 2 leaves it, and 3 or an atom like it attacks. Protons on N, O, S and halogens are free to move, so the names are of the starting forms.", "total_charge": -1, "method": {"search": "A learned potential (OrbMol-v2), with a correction for the solvent that we fitted to DFT, searched at random for the complexes, intermediates and saddles, with protons passing directly or by way of the other molecules. It kept only paths on which the named etchant breaks the named bond, though a water may bind the centre too, and which leave the cluster's other bonds whole. So an attack by another of the molecules, on another bond or on a capping group may be faster. Most of that search ran on a quicker network that we taught to copy the potential, which then refined the lowest. A second search tried more of the waters on each metal, and other ways of sharing them and their protons, at the minima and saddles of the likelier paths, and a third did so again at those that then seemed to decide the barrier. DFT converged those that seemed clearly lower, and ωB97M-V chose among them. B3LYP-D4 binds each of a metal's ligands about 10 kJ/mol more weakly than ωB97M-V. That, and its liking for H₃O⁺, were then allowed for in choosing those forms, the paths and the side wells. All structures are closed shells, so no path by way of radicals, or of the solid's own electrons and holes, was searched.", "structures_and_vibrations": "B3LYP-D4 in PySCF, in a C-PCM continuum of water with SMD's radii (but at least 2 Å for metals), then converged the lowest candidates, followed each saddle downhill to both its ends by relaxations in short steps, and gave the vibrations, by differences of its forces. Its basis is def2-SVP on H to F, and def2-TZVP on heavier atoms without the main groups' f functions, with diffuse functions on N, chalcogens and halogens. Every structure, vibration and energy here is from DFT or beyond. ", "energies": "Final energies are single points by PySCF, in the def2-TZVPD basis with density fitting, in SMD's continuum of water at 25 °C, with SMD18's radii for Br and I and at least 2 Å for each metal. Elements past Kr have def2's scalar-relativistic core potentials, and there is no other relativity, no spin–orbit coupling and no counterpoise correction. The second continuum is C-PCM, with 1.2 times the van der Waals radii (1.32 Å for H, and at least 2.4 Å for metals) and no surface tensions. The values in a vacuum are on the same structures. There most ions with two or more negative charges don't bind their last electrons, which only the basis holds in. CCSD(T) is a composite estimate of its basis limit in a vacuum, with ωB97M-V's solvation energy added: Hartree–Fock in quadruple zeta, MP2's correlation extrapolated from triple and quadruple zeta (both by PySCF), and Psi4's DLPNO-CCSD(T) less its local MP2 in triple zeta, with its normal cut-offs, but for a tight one on pairs and looser ones on triples. The bases are jun-cc-pV(n+d)Z for H, B to F and Al to Cl, cc-pwCVnZ for the d block, and aug-cc-pwCVnZ less its highest diffuse shell for the heavier p block, with core potentials from Cu on. The d block's outer cores and the heavier p block's d shells are correlated, and other cores are frozen. On 14 small reactions of ours, the local approximation was 0.014 eV (0.6% of their mean size) from canonical CCSD(T) on average, and at most 0.04 eV (3%), and bound every complex a little too weakly.", "charges_and_bond_orders": "Charges, Wiberg's bond orders (both in intrinsic atomic orbitals) and frontier levels are ωB97M-V's in SMD. Atoms are numbered by their lines in that point's own structure, and angles are in degrees.", "free_energies": "A free energy adds to each method's energy the zero-point and thermal terms of a rigid rotor and harmonic oscillator, with Grimme's free-rotor entropy for soft modes, at 1 mol/L. Each state is the lowest arrangement that was found for it, with no symmetry number or entropy of conformers, so values are for one bond. Changes of conformer and of hydrogen bonds, the moves of protons away from an intermediate's centre or within the reactants' and products' complexes, and a metal's uptake of water are all taken to be fast.", "barriers_and_rates": "The barrier is the largest rise in free energy along the path, from the separate reactants, their complex, or any intermediate that is reached before that rise's top. B3LYP-D4, with estimated thermal terms, judges which minima off the path are so reached. But where such a minimum seemed deep enough to raise the barrier, and its way in lay within about 30 kJ/mol of that top, ωB97M-V at 25 °C settles it for all methods. Every method's barrier is along the path that is lowest by ωB97M-V, which needn't be its own lowest. Rates are Eyring's, with no tunnelling or recrossing. The continuum is that of pure water at 25 °C at every temperature, which is a rough stand-in for a hot or concentrated bath, and its own entropy is counted in the energy. Bringing molecules together costs a gas's entropy here, so a barrier from the separate reactants probably grows too fast with temperature, by roughly 15 kJ/mol in 100 K, and these rates give no reliable activation energy."}, "known_errors": "These calculations missed their check against measurements, in every method. On 31 measured rates of molecules in water, ωB97M-V's barriers are 13 kJ/mol (17%) off on average, which is over a hundredfold in rate. It orders 49 of 53 clearly different pairs of molecules' rates rightly, but its differences are about as far off as the measured ones are large. Against 19 etch rates of Si, Ge and their compounds, each taken as one site's barrier, it's 27 kJ/mol (30%) off, and orders only 16 of 21 clear pairs rightly, so it doesn't predict selectivities. Its 22 activation energies are 30 kJ/mol (51%) too low on average. No molecule tested an oxidation, fluoride's attack on Si, or any bond of Si or Ge but Si–O, and nothing tested HfO₂, ZrO₂, a low-k film or any III–V compound but AlN. For metals, ωB97M-V's barriers are 15 kJ/mol (29%) too low on average for eight exchanges on dissolved Al and Ga. Against nine etch rates of metals' oxides they are 44 (54%) too low, and order only 8 of 14 clear pairs rightly. Water's own path also runs in such a bath, so a barrier above water's doesn't mean that this etchant slows the step. In our own tests, three new searches in place of the one, with an earlier and less thorough way of following them up, moved 102 barriers by 4 kJ/mol (6%) on average, 13 of them by over 10, and by at most 26. Converging and vibrating the structures again in a triple-zeta basis on every atom moved 21 smaller cases' barriers by 1.2 kJ/mol (1.4%) on average, and by at most 4. The forces leave out the grid's response. Adding it, on a finer grid, moved 34 structures' free energies by 0.3 kJ/mol on average (0.4% of a typical barrier), and by at most 3.", "separate_reactants": {"about": "The zero of every level is the cluster alone at 1 mol/L, and the etchant together with its waters at 1 mol/L, each in the continuum. Its metal has taken up no more water there, so the other levels include any that it then binds.", "cluster": {"centre": "Al2", "centre's_charge": 1.37, "centre's_neighbours": [{"atoms": "Al2–P5", "group": "PH₂, which leaves", "length_ang": 2.36, "bond_order": 0.81, "charge": -0.38}, {"atoms": "Al2–O1", "group": "OH", "length_ang": 1.745, "bond_order": 0.64, "charge": -0.99, "hydrogen_bonds_accepted": 0, "angle_from_the_leaving_atom": 114}, {"atoms": "Al2–O3", "group": "OH", "length_ang": 1.744, "bond_order": 0.65, "charge": -0.99, "hydrogen_bonds_accepted": 0, "angle_from_the_leaving_atom": 116}, {"atoms": "Al2–O4", "group": "OH₂", "length_ang": 1.909, "bond_order": 0.35, "charge": -0.7, "hydrogen_bonds_accepted": 0, "angle_from_the_leaving_atom": 111}], "highest_filled_eV": -8.719, "lowest_empty_eV": 0.568}, "etchant_with_its_waters": {"molecules": "OH⁻ + 3 H₂O", "highest_filled_eV": -9.85}}, "mechanism": "hydrolysis, in which the metal's uptake of water isn't counted as a step of its own", "lowest_path_found": [{"point": "the reactants' complex", "molecules": "AlH₅PO₃⁻ + 4 H₂O", "free_energy_at_25_C_kJ_per_mol": {"ωB97M-V": -66.1, "PBE0-D3(BJ)": -68.0, "r²SCAN-D4": -70.8, "LC-ωPBE-D3(BJ)": -59.8, "CCSD(T)": -67.9, "ωB97M-V in C-PCM": -88.3}, "energy_without_thermal_terms_by_ωB97M-V_kJ_per_mol": -144.7, "centre": "Al2", "centre's_charge": 1.31, "centre's_neighbours": [{"atoms": "Al2–P5", "group": "PH₂, which leaves", "length_ang": 2.386, "bond_order": 0.78, "charge": -0.4}, {"atoms": "Al2–O1", "group": "OH", "length_ang": 1.774, "bond_order": 0.58, "charge": -0.95, "hydrogen_bonds_accepted": 1, "angle_from_the_leaving_atom": 116}, {"atoms": "Al2–O3", "group": "OH", "length_ang": 1.776, "bond_order": 0.57, "charge": -0.95, "hydrogen_bonds_accepted": 1, "angle_from_the_leaving_atom": 110}, {"atoms": "Al2–O4", "group": "OH", "length_ang": 1.778, "bond_order": 0.58, "charge": -0.95, "hydrogen_bonds_accepted": 1, "angle_from_the_leaving_atom": 109}]}, {"point": "saddle 1", "what": "Between the two ends of its descents, Al2–P5 breaks.", "unstable_mode_per_cm": "90i", "that_mode_mostly_changes": ["Al2–P5"], "free_energy_at_25_C_kJ_per_mol": {"ωB97M-V": -35.4, "PBE0-D3(BJ)": -32.8, "r²SCAN-D4": -39.7, "LC-ωPBE-D3(BJ)": -21.1, "CCSD(T)": -32.1, "ωB97M-V in C-PCM": -52.1}, "energy_without_thermal_terms_by_ωB97M-V_kJ_per_mol": -105.8, "centre": "Al2", "centre's_charge": 1.48, "centre's_neighbours": [{"atoms": "Al2–P5", "group": "PH₂, which leaves", "length_ang": 3.498, "bond_order": 0.16, "charge": -0.72}, {"atoms": "Al2–O1", "group": "OH", "length_ang": 1.766, "bond_order": 0.57, "charge": -0.96, "hydrogen_bonds_accepted": 1, "angle_from_the_leaving_atom": 71}, {"atoms": "Al2–O3", "group": "OH", "length_ang": 1.749, "bond_order": 0.64, "charge": -0.99, "hydrogen_bonds_accepted": 0, "angle_from_the_leaving_atom": 87}, {"atoms": "Al2–O4", "group": "OH", "length_ang": 1.764, "bond_order": 0.58, "charge": -0.94, "hydrogen_bonds_accepted": 1, "angle_from_the_leaving_atom": 81}, {"atoms": "Al2–O9", "group": "OH₂", "length_ang": 1.864, "bond_order": 0.41, "charge": -0.74, "hydrogen_bonds_accepted": 0, "angle_from_the_leaving_atom": 173}]}, {"point": "intermediate 1", "what": "an intermediate with the bond broken, and no new group other than water on the metal", "molecules": "AlH₅O₄ + H₂P⁻ + 3 H₂O", "free_energy_at_25_C_kJ_per_mol": {"ωB97M-V": -57.1, "PBE0-D3(BJ)": -58.0, "r²SCAN-D4": -68.4, "LC-ωPBE-D3(BJ)": -45.9, "CCSD(T)": -56.8, "ωB97M-V in C-PCM": -78.8}, "energy_without_thermal_terms_by_ωB97M-V_kJ_per_mol": -119.7, "centre": "Al2", "centre's_charge": 1.54, "centre's_neighbours": [{"atoms": "Al2–P5", "group": "PH₂, which leaves", "length_ang": 4.132, "bond_order": 0, "charge": -0.64}, {"atoms": "Al2–O1", "group": "OH", "length_ang": 1.759, "bond_order": 0.59, "charge": -0.95, "hydrogen_bonds_accepted": 1, "angle_from_the_leaving_atom": 152}, {"atoms": "Al2–O3", "group": "OH", "length_ang": 1.746, "bond_order": 0.65, "charge": -0.99, "hydrogen_bonds_accepted": 0, "angle_from_the_leaving_atom": 85}, {"atoms": "Al2–O4", "group": "OH", "length_ang": 1.759, "bond_order": 0.59, "charge": -0.94, "hydrogen_bonds_accepted": 1, "angle_from_the_leaving_atom": 83}, {"atoms": "Al2–O8", "group": "OH₂", "length_ang": 1.829, "bond_order": 0.43, "charge": -0.79, "hydrogen_bonds_accepted": 0, "angle_from_the_leaving_atom": 43}], "imaginary_modes_counted_as_real_per_cm": ["11i"]}, {"point": "saddle 2", "what": "Between the two ends of its descents, H21 moves from O9 to P5.", "unstable_mode_per_cm": "671i", "that_mode_mostly_changes": ["P5–H21", "O9–H21"], "free_energy_at_25_C_kJ_per_mol": {"ωB97M-V": -61.4, "PBE0-D3(BJ)": -62.7, "r²SCAN-D4": -75.0, "LC-ωPBE-D3(BJ)": -50.3, "CCSD(T)": -60.1, "ωB97M-V in C-PCM": -81.1}, "energy_without_thermal_terms_by_ωB97M-V_kJ_per_mol": -120.1, "note": "By ωB97M-V, with the thermal terms, it lies under a neighbouring minimum, and so is no barrier from that side.", "centre": "Al2", "centre's_charge": 1.54, "centre's_neighbours": [{"atoms": "Al2–P5", "group": "PH₂, which leaves", "length_ang": 4.13, "bond_order": 0, "charge": -0.56}, {"atoms": "Al2–O1", "group": "OH", "length_ang": 1.748, "bond_order": 0.65, "charge": -0.99, "hydrogen_bonds_accepted": 0, "angle_from_the_leaving_atom": 87}, {"atoms": "Al2–O3", "group": "OH", "length_ang": 1.761, "bond_order": 0.59, "charge": -0.95, "hydrogen_bonds_accepted": 1, "angle_from_the_leaving_atom": 151}, {"atoms": "Al2–O4", "group": "OH", "length_ang": 1.76, "bond_order": 0.59, "charge": -0.95, "hydrogen_bonds_accepted": 1, "angle_from_the_leaving_atom": 82}, {"atoms": "Al2–O9", "group": "OH₂", "length_ang": 1.821, "bond_order": 0.45, "charge": -0.81, "hydrogen_bonds_accepted": 0, "angle_from_the_leaving_atom": 41}], "other_changing_bonds": [{"atoms": "P5–H21", "length_ang": 1.871, "bond_order": 0.41}, {"atoms": "O9–H21", "length_ang": 1.146, "bond_order": 0.49}]}, {"point": "the products' complex", "molecules": "AlH₄O₄⁻ + H₃P + 3 H₂O", "free_energy_at_25_C_kJ_per_mol": {"ωB97M-V": -141.6, "PBE0-D3(BJ)": -127.5, "r²SCAN-D4": -138.6, "LC-ωPBE-D3(BJ)": -129.8, "CCSD(T)": -142.0, "ωB97M-V in C-PCM": -156.6}, "energy_without_thermal_terms_by_ωB97M-V_kJ_per_mol": -203.8, "centre": "Al2", "centre's_charge": 1.5, "centre's_neighbours": [{"atoms": "Al2–P5", "group": "PH₃, which leaves", "length_ang": 4.074, "bond_order": 0, "charge": 0.04}, {"atoms": "Al2–O1", "group": "OH", "length_ang": 1.773, "bond_order": 0.58, "charge": -0.96, "hydrogen_bonds_accepted": 1}, {"atoms": "Al2–O3", "group": "OH", "length_ang": 1.763, "bond_order": 0.63, "charge": -1.0, "hydrogen_bonds_accepted": 0}, {"atoms": "Al2–O4", "group": "OH", "length_ang": 1.774, "bond_order": 0.56, "charge": -0.94, "hydrogen_bonds_accepted": 1}, {"atoms": "Al2–O8", "group": "OH", "length_ang": 1.772, "bond_order": 0.57, "charge": -0.96, "hydrogen_bonds_accepted": 1}]}], "barrier": {"at_25_C_kJ_per_mol": {"ωB97M-V": 30.7, "PBE0-D3(BJ)": 35.2, "r²SCAN-D4": 31.1, "LC-ωPBE-D3(BJ)": 38.7, "CCSD(T)": 35.7, "ωB97M-V in C-PCM": 36.2}, "range_over_the_methods_kJ_per_mol": 8.0, "that_range_as_percent_of_ωB97M-V's_barrier": 26, "by_ωB97M-V_it_runs": "from the reactants' complex to saddle 1", "its_parts_by_ωB97M-V_kJ_per_mol": {"energy_in_a_vacuum": 76.0, "the_continuum": -37.1, "zero_point_energy": -7.0, "thermal_enthalpy": -0.4, "minus_T_times_entropy": -0.9}, "the_same_rise_by_the_structures'_B3LYP-D4_kJ_per_mol": 44.1}, "rates": [{"celsius": 25, "barrier_by_ωB97M-V_kJ_per_mol": 30.7, "log10_of_the_rate_per_second_with_1_mol_per_L_of_etchant": {"ωB97M-V": 7.4, "PBE0-D3(BJ)": 6.6, "r²SCAN-D4": 7.3, "LC-ωPBE-D3(BJ)": 6.0, "CCSD(T)": 6.5, "ωB97M-V in C-PCM": 6.4}}, {"celsius": 80, "barrier_by_ωB97M-V_kJ_per_mol": 30.6, "log10_of_the_rate_per_second_with_1_mol_per_L_of_etchant": {"ωB97M-V": 8.3, "PBE0-D3(BJ)": 7.7, "r²SCAN-D4": 8.3, "LC-ωPBE-D3(BJ)": 7.2, "CCSD(T)": 7.6, "ωB97M-V in C-PCM": 7.5}}], "net_reaction": {"about": "That bond's reaction with the neutral reagent, between separate molecules in the continuum with no explicit water, each at 1 mol/L but for water, which is pure. Against eight measured equilibria, ωB97M-V's net reactions are 28 kJ/mol (109%) too favourable for the four in which HF replaces a borate's OH, and 6 (47%) off on average for the rest.", "smiles": "O + [OH][Al]([OH])(<-[OH2])[PH2] >> P + [OH][Al]([OH])([OH])<-[OH2]", "free_energy_at_25_C_kJ_per_mol": {"ωB97M-V": -95.0, "PBE0-D3(BJ)": -80.6, "r²SCAN-D4": -92.2, "LC-ωPBE-D3(BJ)": -86.0, "CCSD(T)": -93.1, "ωB97M-V in C-PCM": -97.5}, "energy_without_thermal_terms_by_ωB97M-V_kJ_per_mol": -75.9}, "other_saddles_or_held_points": {"about": "These are the structures' own B3LYP-D4 energies, with no thermal terms, above the reactants' complex. None is on the paths above.", "list": [{"between": ["the reactants' complex", "the products' complex"], "is_a_saddle": true, "energy_kJ_per_mol": 71.0, "changing_bonds_ang": ["Al–P 3.27"]}]}, "starts_in_the_search": 9538, "series": ["Al(OH)₂(H₂O) bound to an element of group V, in which what changes is the group that leaves", "M(OH)₂(H₂O)–PH₂, in which what changes is the element M", "Al(OH)₂(H₂O)–PH₂ with each etchant"], "structures_ang": {"the separate cluster": ["O 0.101 -1.007 1.812", "Al 0.025 -0.555 0.128", "O 0.577 -1.801 -0.960", "O 1.536 0.599 -0.050", "P -1.968 0.542 -0.502", "H -0.413 -0.489 2.446", "H -0.078 -2.422 -1.308", "H 1.779 0.935 -0.931", "H 1.648 1.335 0.578", "H -1.401 1.230 -1.612", "H -1.808 1.633 0.399"], "the reactants' complex": ["O -0.031 0.694 -1.986", "Al -0.167 -0.957 -1.350", "O -1.627 -0.858 -0.343", "O 1.303 -1.278 -0.403", "P -0.418 -2.678 -2.983", "O -0.187 0.266 3.313", "O 1.980 0.519 1.525", "O -1.697 1.311 1.292", "O 0.556 2.436 0.033", "H 0.570 0.820 -2.733", "H -1.733 0.507 0.708", "H 1.460 -2.191 -0.127", "H 1.146 1.871 0.583", "H -1.401 -2.016 -3.771", "H 0.671 -2.280 -3.809", "H -0.803 0.672 2.648", "H 1.757 -0.172 0.849", "H 1.298 0.408 2.224", "H -1.883 -1.659 0.133", "H -0.977 1.845 0.886", "H 0.365 1.862 -0.753", "H -0.183 0.879 4.063"], "saddle 1": ["O -0.616 -0.317 -1.568", "Al 0.369 0.872 -0.710", "O 1.006 2.210 -1.639", "O 1.377 0.232 0.589", "P 2.462 -1.175 -2.625", "O -2.146 0.216 1.875", "O 0.252 -0.639 2.862", "O -2.508 -1.570 -0.156", "O -0.884 1.779 0.330", "H -1.779 -1.170 -0.713", "H 1.650 1.969 -2.319", "H 2.047 -0.390 0.267", "H 0.724 -0.314 2.044", "H 3.061 0.098 -2.875", "H 3.176 -1.363 -1.400", "H 0.029 -0.860 -2.071", "H -1.353 -0.127 2.362", "H 0.615 -0.116 3.593", "H -2.203 -2.465 0.058", "H -2.359 -0.498 1.220", "H -1.462 2.429 -0.100", "H -1.460 1.202 0.977"], "intermediate 1": ["O -0.608 0.062 -2.446", "Al -0.634 -0.857 -0.947", "O -1.784 -2.167 -1.048", "O 1.012 -1.289 -0.501", "P -1.239 -1.139 3.131", "O 2.362 0.284 1.202", "O 0.665 2.431 -2.151", "O -1.160 0.249 0.411", "O 0.534 2.280 0.602", "H -1.450 0.211 -2.899", "H -1.950 -2.675 -0.243", "H 1.536 -1.834 -1.104", "H 1.892 -0.349 0.592", "H -0.680 -2.360 2.646", "H -2.578 -1.633 3.082", "H 2.185 -0.051 2.094", "H 1.555 2.333 -2.522", "H 0.216 1.557 -2.316", "H -1.221 -0.226 1.389", "H -0.588 1.071 0.529", "H 1.274 1.682 0.868", "H 0.662 2.417 -0.369"], "saddle 2": ["O 1.498 -0.946 -2.560", "Al 0.517 -0.921 -1.114", "O -0.654 -2.236 -1.151", "O 1.378 -0.971 0.419", "P 1.407 3.102 -0.838", "O -1.883 0.693 1.177", "O 0.701 0.899 2.232", "O -2.310 -2.038 0.977", "O -0.366 0.671 -1.054", "H -3.209 -2.273 0.704", "H -1.123 -2.400 -1.980", "H 1.890 -1.754 0.659", "H 1.006 0.186 1.607", "H 1.087 3.432 0.515", "H 2.588 2.388 -0.473", "H 2.139 -0.233 -2.685", "H -1.056 0.772 1.708", "H 0.944 1.723 1.776", "H -1.748 -2.167 0.165", "H -2.098 -0.272 1.185", "H 0.299 1.601 -0.980", "H -1.008 0.743 -0.289"], "the products' complex": ["O -1.189 0.188 -2.528", "Al -0.957 -0.708 -1.016", "O -1.797 -2.258 -1.000", "O 0.746 -1.067 -0.670", "P -0.217 -1.276 2.950", "O 2.421 0.607 0.552", "O 0.172 2.586 -2.418", "O -1.520 0.446 0.206", "O 0.324 2.463 0.408", "H -1.015 -0.291 -3.350", "H -2.724 -2.261 -1.273", "H 1.163 -1.801 -1.140", "H 1.822 -0.060 0.110", "H -0.237 -1.773 4.281", "H 1.099 -0.752 3.032", "H 2.531 0.283 1.458", "H 0.289 2.653 -1.444", "H -0.312 1.730 -2.524", "H -1.517 0.101 1.113", "H 0.176 -2.506 2.362", "H 1.135 1.919 0.523", "H -0.394 1.779 0.368"]}, "run_times": ["search by a learned potential (OrbMol-v2) plus a model of solvation, 6 runs (11 to 22 atoms): 80 to 1,466 s each on 16 vCPUs (AMD EPYC).", "convergence of saddles, with the descents to their ends, by B3LYP-D4 in C-PCM water, in PySCF, 3 runs (22 atoms): 423 to 936 s each on 8 vCPUs (AMD EPYC, Intel Xeon).", "relaxation of the lowest candidates by B3LYP-D4 in C-PCM water, in PySCF, 3 runs (22 atoms): 284 to 360 s each on 8 vCPUs (AMD EPYC).", "vibrations by B3LYP-D4 in C-PCM water, in PySCF, 5 runs (22 atoms): 435 to 532 s each on 16 vCPUs (AMD EPYC).", "def2-TZVPD single points in PySCF, in four functionals in SMD water, and in ωB97M-V also in C-PCM and a vacuum, 12 runs (3 to 22 atoms): 18 to 598 s each on 4 vCPUs (AMD EPYC).", "relaxation of the lowest candidates by B3LYP-D4 in C-PCM water, in PySCF, 5 runs (3 to 11 atoms): 14 to 306 s each on 4 vCPUs (AMD EPYC).", "vibrations by B3LYP-D4 in C-PCM water, in PySCF, 5 runs (3 to 11 atoms): 7 to 270 s each on 4 vCPUs (AMD EPYC).", "search by a learned potential (OrbMol-v2) plus a model of solvation, 3 runs (3 to 10 atoms): 10 to 229 s each on 4 vCPUs (AMD EPYC)."]}